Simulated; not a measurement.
{"formula": "YSc4Zn5", "space_group": "P4/mmm", "property": "orbital make-up of the electronic states", "method": {"name": "r²SCAN, with Löwdin's projections of the states", "program": "our DFT code", "known_error": "In our tests on 61 crystals, our DFT code and VASP agreed within 0.05 eV on a centre and 1 point on a share nine times in ten, but another choice of orbitals often changes a share by 10 to 60% of itself, and typically moves a centre by 0.1 eV, or by 0.3 for an early metal's d and 0.7 for a metal's p."}, "notes": ["Our DFT code projects the states on free atoms' orbitals, made orthogonal by Löwdin's method, and our own script averages over energy, so counts and shares are approximate.", "A shell's centre is the mean energy of the middle 80% of its filled states, over all its element's atoms, and its marks are the means around their 10% and 90% points. Its count includes its share of the bonds, so a formally empty shell has one too.", "In our tests against measurement (in arXiv:1505.05245 and arXiv:2007.11150), r²SCAN put the d states of Zn and Cd 1.6 to 3.2 eV too high.", "Energies are from the Fermi level, and states are counted down to −17 eV. A shell may have gaps between its marks, so its centre is a mean and needn't be a level. Weight in a distant band can pull a mark far out, and the centre too.", "Densities of states are of both spins, and are converged to about 5%, except beside narrow peaks and in dips. Those at the Fermi level are averaged over about 0.1 eV, so beside a steep edge they take in its tail.", "The rest of the states lies in shells that aren't named, such as most elements' outer s, or in no orbital, as between the atoms. Most metals' empty p shells aren't projected on, so their neighbours' counts and shares take in part of that weight.", "The d shells of Y and Sc are wide enough to take in part of the neighbours' states, so their weight in the filled states and at the Fermi level can be too high."], "structure": {"cell": {"a": 3.378, "c": 16.885}, "sites": [["Y", "1a", 0, 0, 0], ["Sc", "2g", 0, 0, 0.2082], ["Sc", "2g", 0, 0, 0.4027], ["Zn", "1d", 0.5, 0.5, 0.5], ["Zn", "2h", 0.5, 0.5, 0.1147], ["Zn", "2h", 0.5, 0.5, 0.3048]], "relaxed_in": "r²SCAN", "starting_structure": "a calculated one from the Alexandria database"}, "values": {"filled_shells": {"Y 4d": {"electrons_per_atom": 2.6, "centre_eV": -1.8, "lower_mark_eV": -4.8, "upper_mark_eV": -0.3}, "Sc 3d": {"electrons_per_atom": 2.1, "centre_eV": -1.56, "lower_mark_eV": -4.6, "upper_mark_eV": -0.2}, "Zn 3d": {"electrons_per_atom": 9.9, "centre_eV": -7.23, "lower_mark_eV": -7.4, "upper_mark_eV": -7.1}}, "states_at_the_fermi_level_per_eV_per_atom": 0.79, "mean_states_per_eV_per_atom_in_ranges_from_the_fermi_level": {"−1.5 to 0 eV": 0.67, "−0.3 to 0 eV": 0.69, "0 to 0.3 eV": 0.89, "0 to 1.5 eV": 0.8}, "shares_at_the_fermi_level_percent": {"Sc 3d": 63, "Y 4d": 17, "Zn 3d": 1, "the rest": 19}, "states_at_the_fermi_level_per_eV_per_atom_of_its_element": {"Y 4d": 1.34, "Sc 3d": 1.24, "Zn 3d": 0.021}}, "ground_state": {"method": "r²SCAN", "program": "our DFT code", "energy_above_hull_meV_per_atom": 7, "magnetic_order": "none"}, "notes_on_the_results": {"notes": ["Within 1.5 eV of the Fermi level the density of states, per eV and atom and averaged over about 0.1 eV, is highest (1.27) at +1.30 eV. Within 1.5 eV of the Fermi level it is lowest (0.24) at +0.75 eV."]}, "run_times": {"this_property": ["Our DFT code, r²SCAN single point with density of states (10 atoms, 363 k-points, 1,444-point k-mesh for the density of states): 19 s on 16 vCPUs (AMD EPYC)."]}}